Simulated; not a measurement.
{"formula": "NiPtGa", "space_group": "P6_3/mmc", "property": "orbital make-up of the electronic states", "method": {"name": "r²SCAN, with Löwdin's projections of the states", "program": "our DFT code", "known_error": "In our tests on 61 crystals, our DFT code and VASP agreed within 0.05 eV on a centre and 1 point on a share nine times in ten, but another choice of orbitals often changes a share by 10 to 60% of itself, and typically moves a centre by 0.1 eV, or by 0.3 for an early metal's d and 0.7 for a metal's p."}, "notes": ["Our DFT code projects the states on free atoms' orbitals, made orthogonal by Löwdin's method, and our own script averages over energy, so counts and shares are approximate.", "A shell's centre is the mean energy of the middle 80% of its filled states, over all its element's atoms, and its marks are the means around their 10% and 90% points. Its count includes its share of the bonds, so a formally empty shell has one too.", "Energies are from the Fermi level, and states are counted down to −12 eV, or −17 for Ga 4s and Ga 4p. A shell may have gaps between its marks, so its centre is a mean and needn't be a level. Weight in a distant band can pull a mark far out, and the centre too.", "Densities of states are of both spins, and are converged to about 5%, except beside narrow peaks and in dips. Those at the Fermi level are averaged over about 0.1 eV, so beside a steep edge they take in its tail.", "The rest of the states lies in shells that aren't named, such as most elements' outer s, or in no orbital, as between the atoms. Most metals' empty p shells aren't projected on, so their neighbours' counts and shares take in part of that weight.", "These states are calculated without spin–orbit coupling, which would split Pt 5d."], "caution": "The crystal's structure or ground state is in some doubt; see the notes after the results.", "structure": {"cell": {"a": 4.1, "c": 5.418}, "sites": [["Ni", "2c", "1/3", "2/3", 0.25], ["Pt", "2a", 0, 0, 0], ["Ga", "2d", "1/3", "2/3", 0.75]], "relaxed_in": "r²SCAN", "starting_structure": "a calculated one from the Alexandria database"}, "values": {"filled_shells": {"Ni 3d": {"electrons_per_atom": 8.9, "centre_eV": -1.58, "lower_mark_eV": -3.7, "upper_mark_eV": -0.6}, "Pt 5d": {"electrons_per_atom": 9.0, "centre_eV": -3.7, "lower_mark_eV": -6.1, "upper_mark_eV": -1.1}, "Ga 4s": {"electrons_per_atom": 1.2, "centre_eV": -7.52, "lower_mark_eV": -9.9, "upper_mark_eV": -2.3}, "Ga 4p": {"electrons_per_atom": 2.4, "centre_eV": -4.41, "lower_mark_eV": -7.9, "upper_mark_eV": -1.3}}, "states_at_the_fermi_level_per_eV_per_atom": 0.3, "mean_states_per_eV_per_atom_in_ranges_from_the_fermi_level": {"−1.5 to 0 eV": 1.58, "−0.3 to 0 eV": 0.61, "0 to 0.3 eV": 0.26, "0 to 1.5 eV": 0.32}, "shares_at_the_fermi_level_percent": {"Ni 3d": 49, "Pt 5d": 23, "Ga 4p": 17, "Ga 4s": 3, "the rest": 8}, "states_at_the_fermi_level_per_eV_per_atom_of_its_element": {"Ni 3d": 0.44, "Pt 5d": 0.21, "Ga 4s": 0.028, "Ga 4p": 0.16}}, "ground_state": {"method": "r²SCAN", "program": "our DFT code", "energy_above_hull_meV_per_atom": 29, "magnetic_order": "none"}, "notes_on_the_results": {"notes": ["Within 1.5 eV of the Fermi level the density of states, per eV and atom and averaged over about 0.1 eV, is highest (3.66) at −1.30 eV. It stays above half of that from −1.68 to −0.98 eV, which reaches beyond those 1.5 eV. Within 1.5 eV of the Fermi level it is lowest (0.25) at +0.30 eV.", "The remaining notes are on the crystal's structure and ground state.", "Another structure of this formula, one from OQMD in space group C2/m, lies 17 meV per atom below the crystal."]}, "run_times": {"this_property": ["Our DFT code, r²SCAN single point with density of states (6 atoms, 700 k-points, 4,332-point k-mesh for the density of states): 54 s on 4 vCPUs (Intel Xeon)."]}}